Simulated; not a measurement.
{"formula": "InGaBi", "space_group": "P2_1/m", "property": "plasma frequency and Fermi velocity", "method": {"name": "r²SCAN+rVV10", "program": "The DFT code and BoltzTraP2 26.3.1", "known_error": "In our tests on 28 metals, its plasma frequencies missed the measured ones by 13% in the median and were mostly too high, most of all in the magnets Fe and FeSn, at 1.7 and 2.6 times the measured."}, "notes": ["BoltzTraP2 interpolated the bands from 7740 irreducible k-points. The sums over the Fermi surface are at 300 K, without spin–orbit coupling. The plasma frequency is Drude's, unscreened. All electrons are taken to have one mean free path λ, which isn't calculated. Correlations that make electrons heavier are left out."], "caution": "The crystal's structure or ground state is in some doubt; see the notes after the results.", "structure": {"cell": {"a": 4.311, "b": 5.485, "c": 6.782, "beta": 104.28}, "sites": [["In", "2e", 0.1497, 0.25, 0.1104], ["Ga", "2e", 0.8281, 0.25, 0.4273], ["Bi", "2e", 0.4573, 0.25, 0.7288]], "relaxed_in": "r²SCAN+rVV10", "starting_structure": "a calculated one from the Alexandria database"}, "values": {"plasma_frequency_eV": 6.88, "rms_fermi_velocity_1e5_m_per_s": 10.6, "resistivity_times_mean_free_path_1e-16_ohm_m2": 11.7, "lowest_plasma_frequency_eV": 6.46, "highest_plasma_frequency_eV": 7.42, "resistivity_times_mean_free_path_along_best_axis_1e-16_ohm_m2": 10.8, "resistivity_times_mean_free_path_along_worst_axis_1e-16_ohm_m2": 13.3}, "ground_state": {"method": "r²SCAN+rVV10", "program": "dft", "energy_above_hull_meV_per_atom": 83, "magnetic_order": "none"}, "notes_on_the_results": {"notes": ["The plasma frequency is 7.42 eV along b, 6.74 at 19° from a and 6.46 at 19° from the normal to the ab plane, with a root mean square of 6.88. On their own k-mesh, these sums have 0.42 states per eV and atom at the Fermi level.", "The resistivity times λ is 10.8 × 10⁻¹⁶ Ω m² along b, 11.3 at 21° from [10−1] and 13.3 at 5° from [101], with a harmonic mean of 11.7.", "The remaining notes are on the crystal's structure and ground state.", "The crystal's relaxation moved far from the starting structure."]}, "run_times": {"this_property": ["r²SCAN+rVV10 single point with band energies, 11 runs (6 atoms, 270 k-points): from 9 s (bands at 320 k-points) to 43 s (bands at 2,580 k-points) on 16 vCPUs (AMD EPYC), summing to 3.5 min.", "BoltzTraP2, band interpolation and Boltzmann transport, 4 runs (6 atoms, 6 bands): from 13 s (158 irreducible k-points) to 64 s (2,718 irreducible k-points) on 4 vCPUs (AMD EPYC), summing to 1.8 min.", "BoltzTraP2, band interpolation and Boltzmann transport (6 atoms, 6 bands, 7,740 irreducible k-points): 2.4 min on 32 vCPUs (AMD EPYC).", "Together these used 2.3 vCPU-hours."]}}